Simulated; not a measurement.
{"formula": "K4GeO4", "space_group": "P-1", "property": "Seebeck coefficient against doping and temperature", "of": {"carriers": "holes"}, "method": {"name": "Boltzmann equation at a constant relaxation time, on HSE06's bands with spin–orbit coupling, as our own script fitted them to its levels and r²SCAN's", "program": "The DFT code and BoltzTraP2 26.3.1", "known_error": "In our only tests with gaps over 1 eV in r²SCAN, on three oxides and TiCoSb, whose gaps reach 2.2 eV, it fell short of all 14 measured coefficients, typically by a third. Our checks add no k-points between the lines that a note describes, so a value can occasionally be off by several times what they show, above all where many bands cross near an edge, as in a supercell."}, "notes": ["Each mass is that of one parabolic band with as many holes and the same conductivity or Seebeck coefficient.", "The values without an axis are for grains of all orientations side by side. In so low a symmetry the axes are the conductivity's principal ones, which are found anew at each doping and temperature.", "While one sign of carrier conducts, the coefficient depends on how the relaxation time changes with energy, and not on its length. The second set of values has scattering in proportion to the density of states, which in doped crystals missed measurements by more, nearly always falling short, and sometimes had the wrong sign.", "Doping only moves the Fermi level in the static crystal's bands, which is crude at 10²¹ per cm³. Phonon drag and polarons are left out, and whether the crystal can be so doped or so heated isn't calculated.", "The remaining notes are on the crystal's structure and ground state.", "The gap in r²SCAN is typically 20 to 30% too narrow, by our tests."], "caution": "Some of these results are doubtful; see the notes after them.", "values": {"net_doping_per_cm3": [1e+18, 1e+19, 1e+20, 1e+21], "seebeck_coefficient_microvolt_per_K": {"300 K": [740, 542, 345, 157], "600 K": [818, 620, 422, 225], "900 K": [856, 658, 460, 261]}, "seebeck_coefficient_with_scattering_by_density_of_states_microvolt_per_K": {"300 K": [665, 467, 270, 87], "600 K": [765, 567, 368, 173], "900 K": [817, 619, 420, 223]}, "seebeck_coefficient_by_axis_microvolt_per_K": {"best conducting": {"300 K": [736, 538, 341, 152], "600 K": [811, 612, 414, 216], "900 K": [847, 649, 450, 252]}, "second": {"300 K": [748, 549, 352, 160], "600 K": [818, 620, 422, 224], "900 K": [855, 656, 458, 259]}, "third": {"300 K": [740, 542, 346, 170], "600 K": [847, 649, 451, 258], "900 K": [888, 690, 491, 294]}}, "conductivity_over_relaxation_time_1e18_per_ohm_m_s": {"300 K": [0.0028, 0.028, 0.27, 2.2], "600 K": [0.0012, 0.012, 0.12, 1.1], "900 K": [0.00076, 0.0076, 0.075, 0.71]}, "conductivity_over_relaxation_time_by_axis_1e18_per_ohm_m_s": {"best conducting": {"300 K": [0.0047, 0.047, 0.46, 3.7], "600 K": [0.002, 0.02, 0.2, 1.8], "900 K": [0.0012, 0.012, 0.12, 1.1]}, "second": {"300 K": [0.0026, 0.026, 0.25, 2.1], "600 K": [0.0012, 0.012, 0.12, 1.1], "900 K": [0.00072, 0.0071, 0.071, 0.67]}, "third": {"300 K": [0.0011, 0.011, 0.1, 0.82], "600 K": [0.00055, 0.0055, 0.054, 0.51], "900 K": [0.00039, 0.0039, 0.038, 0.37]}}, "fermi_level_below_the_valence_band_top_eV": {"300 K": [-0.17, -0.11, -0.05, 0.02], "600 K": [-0.41, -0.29, -0.17, -0.04], "900 K": [-0.66, -0.48, -0.31, -0.12]}, "conductivity_mass_in_electron_masses": {"300 K": [10, 10, 10, 13], "600 K": [23, 23, 23, 25], "900 K": [37, 37, 37, 40]}, "seebeck_mass_in_electron_masses": {"300 K": [6.8, 6.8, 6.7, 6.5], "600 K": [6.2, 6.2, 6.2, 5.9], "900 K": [5.5, 5.5, 5.5, 5.4]}, "highest_power_factor_over_relaxation_time_1e10_W_per_m_K2_s": {"300 K": 5.7, "600 K": 5.6, "900 K": 4.8}, "doping_at_that_power_factor_per_cm3": {"300 K": 7e+20, "600 K": 1e+21, "900 K": 1e+21}, "seebeck_coefficient_at_that_power_factor_microvolt_per_K": {"300 K": 184, "600 K": 225, "900 K": 261}, "gap_of_these_bands_eV": 4.54}, "structure": {"cell": {"a": 6.319, "b": 6.419, "c": 9.308, "alpha": 72.42, "beta": 80.19, "gamma": 66.5}, "sites": [["K", "2i", 0.2175, 0.4641, 0.1254], ["K", "2i", 0.2466, 0.2701, 0.5367], ["K", "2i", 0.2504, 0.9177, 0.3474], ["K", "2i", 0.2803, 0.0023, 0.9428], ["Ge", "2i", 0.2626, 0.6579, 0.7487], ["O", "2i", 0.0435, 0.7926, 0.8767], ["O", "2i", 0.1105, 0.6693, 0.6015], ["O", "2i", 0.4337, 0.3634, 0.8398], ["O", "2i", 0.4415, 0.8268, 0.6849]], "relaxed_in": "r²SCAN", "starting_structure": "a measured one from the Crystallography Open Database"}, "ground_state": {"method": "r²SCAN", "program": "dft", "energy_above_hull_meV_per_atom": 0, "magnetic_order": "none"}, "notes_on_the_results": {"notes": ["The holes are so heavy that they may hop rather than move in bands, which the calculation assumes.", "The bands are r²SCAN's, corrected by a fit to HSE06's own levels at 40 k-points. Near the edges the fit misses a point that is left out of it by about 2 meV, on average.", "The bands have a gap of 4.54 eV.", "Within 0.3 eV of their top, the valence bands have maxima at the zone-boundary point k = (0.5, 0.5, 0) (one valley), at the zone-boundary point k = (0, 0, 0.5) (one valley, 0.03 eV lower), at the zone-boundary point k = (0.5, 0.5, 0.5) (one valley, 0.07 eV lower), at the zone-boundary point k = (0.5, 0.5, 0) (one valley, 0.15 eV lower) and further off at other points. Here k is in the reciprocal axes of the conventional cell. Valleys with a barrier of under 15 meV between them count as one. Where two bands cross, the interpolation can make the crossing look like a valley.", "The sums count the calculated bands' states within 1.2 eV of the band edges, with BoltzTraP2's limit on the Fermi function's argument (fd._FD_XMAX) set to 60. For the second set, our script finds the mean squared velocity at each energy in bins of 0.005 meV, on up to eight randomly shifted k-meshes.", "BoltzTraP2 interpolated the bands from 1,298 k-points that symmetry leaves distinct, and misses further points near the edges by about 1 meV. The crystal's lattice planes lie up to 8.9 Å apart, so each k-point near a band edge was put on a line of 16 across the zone, at right angles to those planes. As a check, the sums were repeated with lines of half as many, and with a Fourier series that is smoother from one line to the next, each time with other random shifts. That changes the given tables of Seebeck coefficients and conductivities by 3% or less, with a coefficient's size taken as at least 86 μV/K and at most 500.", "The highest power factor is sought among the dopings of 10¹⁷ to 10²¹ per cm³ that give the coefficient the carriers' own sign, and leave the Fermi level within 0.5 eV of the gap. At 600 and 900 K it is still rising at one of those limits."]}, "run_times": {"this_property": ["r²SCAN+SOC single point with band energies, 4 runs (18 atoms, 32 k-points): from 28 s (bands at 10 k-points) to 59 s (bands at 102 k-points) on 16 vCPUs (AMD EPYC), summing to 2.7 min.", "Gaussian-process model of a hybrid's correction to the bands, 3 runs: 2 to 3 s each on 4 vCPUs (Intel Xeon), summing to 7 s.", "HSE06+SOC single point with band energies, 3 runs (18 atoms, 18 k-points, light settings): from 69 s to 88 s (both of those: bands at 9 k-points) on 32 vCPUs (AMD EPYC), summing to 4.0 min.", "r²SCAN+SOC single point with band energies, 11 runs (18 atoms, 32 k-points): from 52 s to 1.8 min (both of those: bands at 103 k-points) on 16 vCPUs (Intel Xeon), summing to 14 min.", "BoltzTraP2, band interpolation and Boltzmann transport, 3 runs (18 atoms, 18 bands): from 26 s (1,298 irreducible k-points) to 30 s (650 irreducible k-points) on 4 vCPUs (AMD EPYC), summing to 84 s.", "BoltzTraP2, band interpolation and search for valleys (18 atoms, 18 bands, 176 irreducible k-points): 5 s on 4 vCPUs (AMD EPYC).", "Together these used 6.6 vCPU-hours."]}}